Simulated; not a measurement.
{"formula": "Y3Cu4Sn2Si2", "space_group": "Immm", "property": "Mössbauer parameters", "of": {"nucleus": "119Sn"}, "method": {"name": "r²SCAN", "program": "dft", "known_error": "In our tests its isomer shifts missed 27 measured ones by 0.12 mm/s on average, and its splittings were typically a quarter off, and too large for tin(II)."}, "notes": ["The parameters are for atoms at rest. Velocities are for the γ ray of 23.87 keV. The splitting has the sign of eQVzz, for the excited level's tabulated quadrupole moment Q of −132 mb (Stone, IAEA, INDC(NDS)-0833, 2021).", "The isomer shift is against CaSnO₃ or SnO₂, from the density at the nucleus by a straight line that is fitted to the measured shifts of 27 sites. How well it ranks similar crystals hasn't been tested.", "Spin–orbit coupling is left out, which can move the gradients at and beside Sn. In our tests it moved some heavy elements' by next to nothing, and Bi's in Bi₂Se₃ by over half."], "values": {"sites": {"Sn": {"isomer_shift_mm_per_s": 1.63, "quadrupole_splitting_mm_per_s": -0.95, "Vzz_1e21_V_per_m2": 10.9, "asymmetry": 0.59, "Vzz_axis": "along b"}}}, "structure": {"cell": {"a": 4.318, "b": 6.625, "c": 14.322}, "sites": [["Y", "2a", 0, 0, 0], ["Y", "4j", 0.5, 0, 0.3747], ["Cu", "8l", 0, 0.3122, 0.3471], ["Sn", "4i", 0, 0, 0.2181], ["Si", "4h", 0, 0.1816, 0.5]], "relaxed_in": "r²SCAN", "starting_structure": "a calculated one from the Open Quantum Materials Database"}, "ground_state": {"method": "r²SCAN", "program": "dft", "energy_above_hull_meV_per_atom": 17, "magnetic_order": "none"}, "notes_on_the_results": {"notes": ["By Löwdin's projections, Sn's valence shell holds 1.41 s and 3.44 p electrons, of which the p orbital along the axis of Vzz holds 1.08 electrons, and the two across it 1.18 each on average. These counts move charge from anions to cations, so they compare only between sites with like neighbours, and to about 0.03 electron. In our tests an imbalance of under 0.2 electron followed the gradient poorly. In a few test crystals an s electron was worth about +3.6 mm/s of shift, and a p electron −0.4."]}, "run_times": {"this_property": ["r²SCAN single point with electric field gradients, 2 runs (11 atoms): 12 s (480 k-points) and 21 s (1,024 k-points) on 16 vCPUs (AMD EPYC).", "r²SCAN single point (11 atoms, 480 k-points): 14 s on 16 vCPUs (AMD EPYC).", "Together these used 13 vCPU-minutes."]}}